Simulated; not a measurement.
{"formula": "Y3VO6", "space_group": "R-3", "property": "Bader charges", "method": {"name": "r²SCAN+U (U = 1 eV on V), with Bader's analysis of the density", "program": "our DFT code", "known_error": "In our tests on over 100 crystals, our DFT code's and VASP's mean charges of an element differed by 0.01 e in the median, and by about 0.3 e at most, in perchlorates, where our DFT code's match a calculation with all the electrons."}, "notes": ["A Bader charge is not an oxidation state: in a salt it's usually smaller, and in an alloy it also counts how the atoms share the space.", "Our own script averages the atoms' charges, and gives any maximum of the density on a bond between two like atoms of a non-metal or metalloid to those atoms.", "The remaining notes are on the crystal's structure and ground state.", "In our tests on oxides, the gap in r²SCAN with a U missed measured ones by 0.5 eV on average, and was about as often too wide as too narrow.", "r²SCAN+U can choose the wrong magnetic order, or give one to a crystal that really has none."], "caution": "The crystal's structure or ground state is in some doubt; see the notes after the results.", "structure": {"cell": {"a": 9.382, "c": 10.703}, "sites": [["Y", "18f", 0.0426, 0.2679, 0.2019], ["V", "3a", 0, 0, 0], ["V", "3b", 0, 0, 0.5], ["O", "18f", 0.0278, 0.1847, 0.8849], ["O", "18f", 0.028, 0.2038, 0.4027]], "relaxed_in": "r²SCAN+U (U = 1 eV on V)", "starting_structure": "a calculated one from the Alexandria database"}, "values": {"mean_charges_e": {"Y": 2.21, "V": 1.95, "O": -1.43}, "mean_basin_volumes_Å3": {"Y": 12.8, "V": 8.1, "O": 14.9}}, "ground_state": {"method": "r²SCAN+U", "program": "our DFT code", "energy_above_hull_meV_per_atom": 22, "magnetic_order": "ferromagnetic", "kind_of_order_is_decided_in_this_method": false}, "notes_on_the_results": {"notes": ["The remaining notes are on the crystal's structure and ground state.", "The magnetic order is undecided, since the lowest states are too close to rank with confidence."]}, "run_times": {"this_property": ["Our DFT code, r²SCAN+U single point with Bader charges (20 atoms, 160 k-points, spin-polarised): 23 s on 16 vCPUs (AMD EPYC)."]}}